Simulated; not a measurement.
{"formula": "Ti3W3B4", "space_group": "Amm2", "property": "orbital make-up of the electronic states", "method": {"name": "r²SCAN, with Löwdin's projections of the states", "program": "our DFT code", "known_error": "In our tests on 61 crystals, our DFT code and VASP agreed within 0.05 eV on a centre and 1 point on a share nine times in ten, but another choice of orbitals often changes a share by 10 to 60% of itself, and typically moves a centre by 0.1 eV, or by 0.3 for an early metal's d and 0.7 for a metal's p."}, "notes": ["Our DFT code projects the states on free atoms' orbitals, made orthogonal by Löwdin's method, and our own script averages over energy, so counts and shares are approximate.", "A shell's centre is the mean energy of the middle 80% of its filled states, over all its element's atoms, and its marks are the means around their 10% and 90% points. Its count includes its share of the bonds, so a formally empty shell has one too.", "Energies are from the Fermi level, and states are counted down to −17 eV. A shell may have gaps between its marks, so its centre is a mean and needn't be a level. Weight in a distant band can pull a mark far out, and the centre too.", "Densities of states are of both spins, and are converged to about 5%, except beside narrow peaks and in dips. Those at the Fermi level are averaged over about 0.1 eV, so beside a steep edge they take in its tail.", "The rest of the states lies in shells that aren't named, such as most elements' outer s, or in no orbital, as between the atoms. Most metals' empty p shells aren't projected on, so their neighbours' counts and shares take in part of that weight.", "These states are calculated without spin–orbit coupling, which would split W 5d."], "structure": {"cell": {"a": 3.157, "b": 8.402, "c": 8.518}, "sites": [["Ti", "2a", 0, 0, 0], ["Ti", "4e", 0.5, 0.248, 0.0756], ["W", "2a", 0, 0, 0.647], ["W", "4d", 0, 0.1765, 0.3266], ["B", "2b", 0.5, 0, 0.2171], ["B", "2b", 0.5, 0, 0.437], ["B", "4e", 0.5, 0.1095, 0.824]], "relaxed_in": "r²SCAN", "starting_structure": "a calculated one from the Alexandria database"}, "values": {"filled_shells": {"Ti 3d": {"electrons_per_atom": 2.9, "centre_eV": -1.99, "lower_mark_eV": -5.3, "upper_mark_eV": -0.4}, "W 5d": {"electrons_per_atom": 4.9, "centre_eV": -3.09, "lower_mark_eV": -6.8, "upper_mark_eV": -0.9}, "B 2p": {"electrons_per_atom": 2.6, "centre_eV": -4.03, "lower_mark_eV": -7.6, "upper_mark_eV": -1.8}}, "states_at_the_fermi_level_per_eV_per_atom": 0.31, "mean_states_per_eV_per_atom_in_ranges_from_the_fermi_level": {"−1.5 to 0 eV": 0.53, "−0.3 to 0 eV": 0.35, "0 to 0.3 eV": 0.3, "0 to 1.5 eV": 0.32}, "shares_at_the_fermi_level_percent": {"Ti 3d": 48, "W 5d": 32, "B 2p": 11, "the rest": 9}, "states_at_the_fermi_level_per_eV_per_atom_of_its_element": {"Ti 3d": 0.5, "W 5d": 0.33, "B 2p": 0.085}}, "ground_state": {"method": "r²SCAN", "program": "our DFT code", "energy_above_hull_meV_per_atom": 48, "magnetic_order": "none"}, "notes_on_the_results": {"notes": ["Within 1.5 eV of the Fermi level the density of states, per eV and atom and averaged over about 0.1 eV, is highest (0.81) at −0.95 eV. It stays above half of that from −1.38 to −0.33 eV. Within 1.5 eV of the Fermi level it is lowest (0.19) at +0.65 eV."]}, "run_times": {"this_property": ["Our DFT code, r²SCAN single point with density of states (10 atoms, 396 k-points, 2,541-point k-mesh for the density of states): 33 s on 16 vCPUs (AMD EPYC)."]}}